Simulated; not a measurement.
{"material": "Pm-3m SrTiO₃(110), distorted by relaxation, on Im-3m Mo(110)", "what": "A dielectric film's permittivity, and the inverse capacitance of its ideal interface, calculated in r²SCAN+rVV10", "check_against_measurements": "The interface capacitance from this method failed its check against measurements, so it is only an ideal, abrupt interface's and shouldn't be taken for a real device's. On six measured capacitors it did worse than guessing, being about 60 m²/F too low for two of amorphous Al₂O₃, for which sapphire stood in, and from 7 too low to 9 too high for the others. The permittivities were far better than guessing, but also missed the bars that were set beforehand: the static one through a few crystals with soft modes, and the electronic one narrowly.", "cell": {"method": "Both lattices are from r²SCAN+rVV10 in VASP, and the electrode is strained to fit the film. This is the pair's smallest fit, whose faces needn't be those that would grow. The learned potential PET-MAD, with D3's dispersion, relaxed 32 placings and chose the endings and how the two lie. r²SCAN+rVV10 in our DFT code then relaxed the stack to 0.01 eV/Å, within any symmetry that it nearly had, and with the electrode's last 3 Å held where that potential left it. The DFT runs have no spin. It wasn't searched for unstable modes, and nothing tests whether the two would react.", "film": {"bulk_lattice_lengths_A": [3.902, 3.902, 3.902], "atoms": 80, "thickness_between_outer_atoms_A": 21.7, "plane_at_the_interface_before_relaxing": "2 O"}, "electrode": {"bulk_lattice_lengths_A": [3.149, 3.149, 3.149], "atoms": 30, "thickness_between_outer_atoms_A": 8.9, "plane_at_the_interface_before_relaxing": "6 Mo", "strain_in_the_plane": "+1.2% and +1.2%"}, "shortest_distance_across": "2.04 Å, from the electrode's Mo to the film's O"}, "warnings": ["Some of these results are doubtful; see the notes after them."], "with_frozen_ions": {"method": "r²SCAN+rVV10, with electrons and then holes drawn in by a charged sheet over the film. The ions are frozen.", "program": "our DFT code", "no_value": "The gate changed the filling of the film's own levels by more than our limit, which is 2% of the added carriers, with both electrons and holes. That says nothing of a real stack's leakage, since this functional's gaps are too narrow and the levels may belong to the film's cut faces."}, "bulk_crystal": {"method": "The dielectric response of the film's bulk crystal in r²SCAN+rVV10, along the film's normal, at 0 K and in a fixed cell", "program": "our DFT code", "known_error": "Against measurements, the electronic value was 5% too high on average (41 crystals). The static one was a median of 5% off (43), but up to 60% too high where a mode is soft, and over three times too high in rutile.", "why_null": "The crystal has an unstable mode at 0 K, and so no static permittivity.", "pressure_at_this_lattice_GPa": -0.8, "static_permittivity": null, "electronic_permittivity": 5.65}, "structure": {"about": "As relaxed above. The first 80 atoms are the film's.", "cell_in_the_plane_A": [[0.0, 5.518], [-7.804, 0.0]], "symbols": "O Sr Ti O O O Sr Ti O O O Sr Ti O O O Sr Ti O O O Sr Ti O O O Sr Ti O O O Sr Ti O O O Sr Ti O O O Sr Ti O O O Sr Ti O O O Sr Ti O O O Sr Ti O O O Sr Ti O O O Sr Ti O O O Sr Ti O O O Sr Ti O O Mo Mo Mo Mo Mo Mo Mo Mo Mo Mo Mo Mo Mo Mo Mo Mo Mo Mo Mo Mo Mo Mo Mo Mo Mo Mo Mo Mo Mo Mo", "positions_A": "-2.04 1.57 37.80; -4.00 2.74 36.78; -2.05 0.18 36.75; -4.00 5.30 36.86; -2.06 3.85 35.56; -2.03 1.10 35.19; -4.00 -0.03 33.98; -2.05 2.78 34.04; -4.00 2.63 34.01; -2.01 1.40 32.52; -2.07 4.16 32.75; -4.00 2.73 31.28; -2.05 0.00 31.26; -4.00 -0.03 31.26; -2.10 3.99 29.95; -2.02 1.23 29.78; -4.00 -0.06 28.52; -2.05 2.72 28.52; -4.00 2.62 28.46; -1.97 1.38 27.03; -2.08 4.14 27.17; -4.00 2.70 25.79; -2.05 -0.05 25.78; -4.00 0.02 25.75; -2.14 4.01 24.40; -2.01 1.25 24.26; -3.99 -0.07 23.06; -2.04 2.70 23.03; -4.00 2.60 22.90; -1.92 1.42 21.47; -2.08 4.17 21.65; -3.98 2.71 20.35; -2.04 5.46 20.28; -4.00 0.09 20.28; -2.24 3.98 18.90; -2.02 1.25 18.63; -3.99 5.46 17.73; -2.00 2.75 17.45; -3.99 2.42 17.02; -2.28 4.37 16.26; -5.96 1.57 37.80; -7.90 2.74 36.76; -5.96 0.18 36.75; -7.90 5.28 36.86; -5.94 3.85 35.56; -5.97 1.10 35.19; -7.90 -0.03 33.96; -5.95 2.78 34.04; -0.10 2.69 34.02; -5.99 1.40 32.52; -5.93 4.16 32.74; -0.10 2.73 31.26; -5.95 0.00 31.26; -0.10 -0.14 31.24; -5.90 3.99 29.94; -5.98 1.23 29.78; -0.10 -0.05 28.50; -5.95 2.72 28.52; -0.10 2.76 28.51; -6.02 1.38 27.03; -5.91 4.13 27.16; -0.10 2.71 25.77; -5.95 -0.05 25.78; -0.10 -0.15 25.69; -5.86 4.02 24.39; -5.99 1.25 24.26; -0.10 -0.06 23.02; -5.95 2.70 23.04; -0.09 2.80 23.00; -6.07 1.41 21.47; -5.92 4.16 21.63; -0.10 2.72 20.23; -5.95 5.46 20.30; -7.90 5.35 20.11; -5.75 4.01 18.85; -5.97 1.26 18.61; -0.11 5.42 17.59; -5.89 2.72 17.47; -7.90 2.87 17.51; -5.72 4.39 16.07; -1.21 1.14 6.00; -2.51 0.22 8.09; -1.21 1.15 10.30; -2.50 0.22 12.51; -1.16 1.22 14.55; -3.81 2.06 6.00; -5.12 1.14 8.09; -3.82 2.05 10.31; -5.13 1.14 12.52; -3.77 1.89 14.90; -6.42 2.98 6.00; -7.72 2.06 8.09; -6.40 2.98 10.29; -7.72 2.04 12.45; -6.40 2.99 14.64; -1.21 3.90 6.00; -2.51 2.98 8.09; -1.22 3.90 10.30; -2.54 2.99 12.54; -1.20 3.80 14.63; -3.81 4.82 6.00; -5.12 3.90 8.09; -3.81 4.82 10.31; -5.11 3.87 12.54; -3.75 4.97 14.70; -6.42 0.22 6.00; -7.72 4.82 8.09; -6.41 0.21 10.30; -7.70 4.80 12.48; -6.44 0.26 14.63"}, "notes_on_the_results": {"warnings": ["In the film's middle, bonds have changed by 0.07 Å rms and the spacing by −0.1%. So it is no longer quite the named crystal."]}, "run_times": ["structure search with the learned potential PET-MAD and D3 (110 atoms): 164 s on 16 vCPUs (Intel Xeon).", "r²SCAN+rVV10 relaxation of the stack in our DFT code (110 atoms): 772 s on 16 vCPUs (AMD EPYC).", "r²SCAN+rVV10 gating of the stack with frozen ions in our DFT code, 2 runs (110 atoms): 717 to 813 s each on 16 vCPUs (AMD EPYC).", "r²SCAN+rVV10 dielectric response of the bulk crystal in our DFT code (5 atoms): 20 s on 16 vCPUs (AMD EPYC)."]}